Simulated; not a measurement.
{"formula": "SnGeS3", "space_group": "P2_1/c", "property": "surface energy and band edges", "of": {"face": "(1 0 0)", "termination": "S, with Ge at 1.35 Å beneath it as cut"}, "method": {"name": "r²SCAN+rVV10 on a slab, with HSE06 for the band edges that are marked so", "program": "dft", "known_error": "In our tests on ten faces, ionisation energies were on average 0.4 eV off in HSE06 and 0.8 in r²SCAN, and up to 1.1 and 1.7 too low (MgO), and seven faces' affinities 0.3 and 0.4 eV off on average, and up to 0.9 and 1.2; the surface energy is untested."}, "notes": ["Layers, chains or molecules can stay where the learned potential left them, with forces under the limit, so the outer atoms' moves are unsure.", "The cut isn't flat, but goes round some atoms.", "The cut breaks no bond between nearest neighbours.", "The slab is bare and stoichiometric. A learned potential (PET-OMat) chose its cut and starting positions, from which r²SCAN+rVV10 relaxed it, with its middle held. A reconstruction may have been missed.", "The values leave out spin–orbit coupling.", "The remaining notes are on the crystal's structure and ground state.", "The gap in r²SCAN+rVV10 is typically 20 to 30% too narrow, by our tests."], "caution": "The crystal's structure or ground state is in some doubt; see the notes after the results.", "structure": {"cell": {"a": 7.312, "b": 10.14, "c": 6.849, "beta": 105.2}, "sites": [["Sn", "4e", 0.1234, 0.0802, 0.2743], ["Ge", "4e", 0.3177, 0.7093, 0.4966], ["S", "4e", 0.0529, 0.6769, 0.9196], ["S", "4e", 0.2225, 0.5054, 0.415], ["S", "4e", 0.4907, 0.2159, 0.6873]], "relaxed_in": "r²SCAN+rVV10", "starting_structure": "a measured one from the Crystallography Open Database", "slab": {"atoms": 60, "thickness_A": 21.2, "surface_cell": {"a": 6.85, "b": 10.14, "gamma": 90.0}}}, "values": {"surface_energy_J_per_m2": 0.17, "cleavage_energy_meV_per_A2": 21.3, "ionisation_energy_eV": 5.64, "electron_affinity_eV": 3.99, "ionisation_energy_hse06_eV": 5.86, "electron_affinity_hse06_eV": 3.69, "gap_at_face_eV": 1.64, "tensile_surface_stress_averaged_over_directions_N_per_m": 0.1, "outer_atoms_move_out_from_slab_middle_A": {"S": 0.1}}, "ground_state": {"method": "r²SCAN+rVV10", "program": "dft", "energy_above_hull_meV_per_atom": 0, "magnetic_order": "none"}, "notes_on_the_results": {"notes": ["The remaining notes are on the crystal's structure and ground state.", "Learned potentials relaxed some other structures of this formula and put them higher, and DFT didn't calculate them, so one may still be lower."]}, "run_times": {"this_property": ["The learned potential PET-OMat, first guess at the structure, which DFT may not use (20 atoms): 9 s on 4 vCPUs (AMD EPYC).", "The learned potential PET-OMat, screening and relaxations of candidate slabs, 3 runs (at most 128 atoms): from 98 s (1 face) to 6.1 min (16 faces) on 16 vCPUs, summing to 10 min.", "r²SCAN+rVV10 relaxation in a fixed cell (40 atoms, 6 k-points, cell with vacuum, 7 steps): 73 s on 4 vCPUs (Intel Xeon 6975P-C).", "r²SCAN+rVV10 relaxation in a fixed cell (40 atoms, 6 k-points, cell with vacuum, 7 steps): 43 s on 16 vCPUs (AMD EPYC).", "r²SCAN+rVV10 single point, 4 runs: from 11 s (20 atoms, 24 k-points) to 60 s (40 atoms, 6 k-points, cell with vacuum) on 4 vCPUs, summing to 1.9 min.", "r²SCAN+rVV10 relaxation in a fixed cell, 6 runs (cell with vacuum): from 20 s (40 atoms, 9 k-points, 9 steps) to 50 s (60 atoms, 6 k-points, 8 steps) on 16 vCPUs (AMD EPYC), summing to 3.2 min.", "r²SCAN+rVV10 single point, 10 runs (cell with vacuum): from 8 s (40 atoms, 4 k-points) to 32 s (60 atoms, 6 k-points) on 16 vCPUs, summing to 2.6 min.", "r²SCAN+rVV10 single point (20 atoms, 3×3×3 k-mesh): 23 s on 4 vCPUs (Intel Xeon).", "r²SCAN+rVV10 single point with band energies, 4 runs (60 atoms, cell with vacuum): from 31 s (6 k-points, bands at 14 k-points) to 49 s (6 k-points, bands at 17 k-points) on 16 vCPUs (AMD EPYC), summing to 2.6 min.", "r²SCAN+rVV10 single point with band energies, 2 runs (20 atoms, bands at 1 k-point): 17 s (20 k-points) and 19 s (24 k-points) on 4 vCPUs (Intel Xeon).", "HSE06 single point with band energies (20 atoms, 24 k-points, bands at 2 k-points): 38 s on 32 vCPUs (Intel Xeon).", "HSE06 single point, 4 runs (40 atoms, cell with vacuum): from 25 s (2 k-points) to 3.4 min (4 k-points) on 16 vCPUs, summing to 5.4 min.", "Together these used 7.3 vCPU-hours.", "These runs were for 4 cuts of its faces together."]}}